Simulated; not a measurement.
{"formula": "LuVO4", "space_group": "I4_1/amd", "property": "electric field gradients and quadrupole couplings", "method": {"name": "r²SCAN", "program": "dft", "known_error": "In our tests on 74 crystals, 83 quadrupole couplings of various elements lay typically 10% from the measured ones, and within 25% four times in five, though small ones can be far off."}, "notes": ["The gradients are for atoms at rest. Vzz is the tensor's principal value of largest size. A coupling is the size of eQVzz/h, for the isotope's tabulated quadrupole moment Q (Stone, IAEA, INDC(NDS)-0833, 2021).", "Spin–orbit coupling is left out, which can move the gradients at and beside Lu. In our tests it moved some heavy elements' by next to nothing, and Bi's in Bi₂Se₃ by over half.", "The remaining notes are on the crystal's structure and ground state.", "In our tests on thirteen oxides of pentavalent V, the gap in r²SCAN was from 13% narrower than the measured one to 30% wider, and more often wider."], "caution": "Some of these results are doubtful; see the notes after them.", "structure": {"origin_choice": 2, "cell": {"a": 7.017, "c": 6.214}, "sites": [["Lu", "4a", 0, 0.75, 0.125], ["V", "4b", 0, 0.25, 0.375], ["O", "16h", 0, 0.0632, 0.1995]], "relaxed_in": "r²SCAN", "starting_structure": "a measured one from the Crystallography Open Database"}, "values": {"sites": {"Lu": {"Vzz_1e21_V_per_m2": 13.3, "asymmetry": 0.0, "isotope": "175Lu", "quadrupole_coupling_size_MHz": 1120, "highest_NQR_line_MHz": 240}, "V": {"Vzz_1e21_V_per_m2": -3.65, "asymmetry": 0.0, "Vzz_axis": "along c", "isotope": "51V", "quadrupole_coupling_size_MHz": 4.59, "highest_NQR_line_MHz": 0.984}, "O": {"Vzz_1e21_V_per_m2": 2.0, "asymmetry": 0.93, "isotope": "17O", "quadrupole_coupling_size_MHz": 1.24, "highest_NQR_line_MHz": 0.331}}}, "ground_state": {"method": "r²SCAN", "program": "dft", "energy_above_hull_meV_per_atom": 0, "magnetic_order": "none"}, "notes_on_the_results": {"notes": ["By Löwdin's projections, V's d orbitals hold 3.27 electrons, and dxy + dx²−y² − (dxz + dyz)/2 − dz² is 0.00, with z along the axis of Vzz. These counts move charge from anions to cations, so they compare only between sites with like neighbours, and to about 0.03 electron. A positive imbalance makes Vzz more positive, but uneven p orbitals, which aren't counted, often outweigh it.", "Where the asymmetry is near 1, Vzz's sign and axis say little."]}, "run_times": {"this_property": ["r²SCAN single point with electric field gradients (12 atoms, 256 k-points): 10 s on 4 vCPUs (AMD EPYC).", "r²SCAN single point (12 atoms, 256 k-points): 15 s on 4 vCPUs (Intel Xeon).", "Together these used 1.7 vCPU-minutes."]}}